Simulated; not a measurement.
{"formula": "Zn2Pd3O8", "space_group": "C2/m", "property": "band gap under pressure", "method": {"name": "r²SCAN, from cells of slightly less and more volume with the shape and atoms relaxed, at 0 K", "program": "dft", "known_error": "In our tests of r²SCAN on nine mostly stiff crystals without moments, the gap's dE/d ln V was on average 1.0 eV from the measured one and its dE/dP 7 meV per GPa, though a soft crystal's error per GPa can be many times that."}, "notes": ["The remaining notes are on the crystal's structure and ground state.", "The gap of an oxide of Zn, Cd, In or tetravalent Sn in r²SCAN is often half the real one."], "values": {"gap_slope_with_pressure_meV_per_GPa": 13.7, "gap_slope_with_log_volume_eV": -1.95, "least_direct_gap_slope_with_log_volume_eV": -1.62, "hydrostatic_bulk_modulus_GPa": 142}, "structure": {"cell": {"a": 9.688, "b": 5.918, "c": 5.197, "beta": 101.11}, "sites": [["Zn", "4i", 0.3002, 0, 0.9148], ["Pd", "2a", 0, 0, 0], ["Pd", "4h", 0, 0.2513, 0.5], ["O", "4i", 0.1063, 0, 0.3675], ["O", "4i", 0.3905, 0, 0.6129], ["O", "8j", 0.1224, 0.2279, 0.8611]], "relaxed_in": "r²SCAN", "starting_structure": "a calculated one from the Alexandria database"}, "ground_state": {"method": "r²SCAN", "program": "dft", "energy_above_hull_meV_per_atom": 28, "band_gap_eV": 1.25, "magnetic_order": "none"}, "notes_on_the_results": {"notes": ["With 2% less and more volume (steps of 0.02 in ln V), and the shape and atoms relaxed, the pressure changes by +2.95 and −2.74 GPa, which is a bulk modulus of 142 GPa. Each 1% of volume changes a by 0.62%, b by 0.26% and c by 0.16%, and the angles too.", "The r²SCAN gap changes by +39 meV when squeezed and by −39 meV when stretched, so dE/d ln V is −1.95 eV and dE/dP is 13.7 meV per GPa.", "The least direct gap changes by +31 meV when squeezed and by −33 meV when stretched, so its dE/d ln V is −1.62 eV and its dE/dP is 11.4 meV per GPa."]}, "run_times": {"this_property": ["r²SCAN relaxation in a fixed cell, 9 runs (13 atoms, 288 k-points): from 11 s (2 steps) to 21 s (4 steps) on 16 vCPUs (AMD EPYC), summing to 2.0 min.", "r²SCAN single point with band energies, 3 runs (13 atoms, bands at 79 k-points): from 13 s to 15 s (both of those: 64 k-points) on 4 vCPUs (AMD EPYC), summing to 42 s.", "Together these used 35 vCPU-minutes."]}}